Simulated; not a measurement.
{"formula": "Ag2ZrF6", "space_group": "P4_2/mnm", "property": "orbital make-up of the electronic states", "method": {"name": "r²SCAN, with Löwdin's projections of the states", "program": "our DFT code", "known_error": "In our tests on 61 crystals, our DFT code and VASP agreed within 0.05 eV on a centre and 1 point on a share nine times in ten, but another choice of orbitals often changes a share by 10 to 60% of itself, and typically moves a centre by 0.1 eV, or by 0.3 for an early metal's d and 0.7 for a metal's p."}, "notes": ["Our DFT code projects the states on free atoms' orbitals, made orthogonal by Löwdin's method, and our own script averages over energy, so counts and shares are approximate.", "A shell's centre is the mean energy of the middle 80% of its filled states, over all its element's atoms, and its marks are the means around their 10% and 90% points. Its count includes its share of the bonds, so a formally empty shell has one too.", "What a shell has below the lowest energy that is counted, as in the 2s bands of N, O and F, is left out, so its count can be short.", "Energies are from the valence-band top, and states are counted down to −12 eV. A shell may have gaps between its marks, so its centre is a mean and needn't be a level. Weight in a distant band can pull a mark far out, and the centre too.", "The shares of the highest filled and the lowest empty state are means over any states that are degenerate with them. Those within 0.3 eV can differ, since a flatter band nearby can outweigh that state.", "The remaining notes are on the crystal's structure and ground state.", "r²SCAN puts Cu's and Ag's filled d levels too high, so such a compound's gap is typically 1 to 2 eV too narrow, and can close."], "caution": "Some of these results are doubtful; see the notes after them.", "structure": {"cell": {"a": 5.303, "c": 10.72}, "sites": [["Ag", "4e", 0, 0, 0.337], ["Zr", "2a", 0, 0, 0], ["F", "4f", 0.2686, 0.2686, 0], ["F", "8j", 0.3159, 0.3159, 0.3622]], "relaxed_in": "r²SCAN", "starting_structure": "a calculated one from the Alexandria database"}, "values": {"filled_shells": {"Ag 4d": {"electrons_per_atom": 10.0, "centre_eV": -0.73, "lower_mark_eV": -2.1, "upper_mark_eV": -0.2}, "Zr 4d": {"electrons_per_atom": 1.5, "centre_eV": -5.19, "lower_mark_eV": -5.7, "upper_mark_eV": -3.6}, "F 2p": {"electrons_per_atom": 5.6, "centre_eV": -4.2, "lower_mark_eV": -5.4, "upper_mark_eV": -3.1}}, "shares_within_0.3_eV_of_the_valence_band_top_percent": {"Ag 4d": 84, "F 2p": 14, "Zr 4d": 1, "the rest": 1}, "shares_within_0.3_eV_of_the_conduction_band_bottom_percent": {"F 2p": 4, "the rest": 96}, "shares_of_the_highest_filled_state_percent": {"Ag 4d": 84, "F 2p": 15, "the rest": 1}, "shares_of_the_lowest_empty_state_percent": {"F 2p": 2, "the rest": 97}}, "ground_state": {"method": "r²SCAN", "program": "our DFT code", "energy_above_hull_meV_per_atom": 53, "magnetic_order": "none"}, "notes_on_the_results": {"notes": ["The rest of the states lies in shells that aren't named, such as most elements' outer s, or in no orbital, as between the atoms. At the conduction-band bottom it is so large that the named shells are a poor description. Most metals' empty p shells aren't projected on, so their neighbours' counts and shares take in part of that weight.", "The remaining notes are on the crystal's structure and ground state.", "The crystal lies 53 meV per atom above another structure of this formula, one built by analogy with a form of K₂ZrF₆, in space group C2/c."]}, "run_times": {"this_property": ["Our DFT code, r²SCAN single point with density of states (18 atoms, 75 k-points, 726-point k-mesh for the density of states): 17 s on 16 vCPUs (AMD EPYC)."]}}